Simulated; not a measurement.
{"material": "amorphous Zr₅₇La₃₃Y₁₀ oxide", "family": "amorphous high-κ oxides", "design": {"base": "Zr", "second": "Y", "second_percent": 10, "third": "La", "third_percent": 33, "fourth": null, "fourth_percent": 0, "nitrogen": 0}, "nominal_atomic_percent": {"La": 11.85, "O": 64.09, "Y": 3.59, "Zr": 20.47}, "method": "One cell of this glass, which learned potentials quenched from the melt and DFT then relaxed. One cell's values scatter about the glass's. Springs kept the hot anions from pairing. So fast a quench leaves more disorder than a real glass has, and the composition may really crystallise or unmix. VASP then calculated the cells in r²SCAN+rVV10 at one k-point, without spin. A cell counts as relaxed if no force is over 0.15 eV/Å. A learned potential proposes how the ions follow a strain or a field, and directions in which it slides are pinned. That can leave one cell's modulus a fifth too high. The moduli are Voigt's averages, an upper bound. Neighbours are counted within 1.32 times the cation's usual distance to its three nearest anions, and their means are over the cations. The mean bond length averages each kind of bond's median. The formation energy is from the elements' crystals and molecules, whose runs had their own cutoff and k-meshes, with no correction. The electrons' responses are plain r²SCAN's. The spectrum is of independent electrons on a finer mesh, with the empty bands raised by HSE06's shift. Tauc's line is fitted where α is 30,000 to 200,000 per cm, and no gap is given where it ends well below the cells' lowest transitions. The index is at 633 nm, from ε∞ in a finite field, with that spectrum's dispersion.", "check_against_measurements": {"summary": "Against measurements on dense films and bulk glasses of oxides and oxynitrides, this method's mean error, and its root-mean-square error in a change, were: density 1% low and 5% (45 cases); Young's modulus 18% low and 21% (29 cases); index 1% high and 3% (34 cases); dielectric constant κ 3% low and 37% (76 cases); Tauc gap 13% low and 23% (31 cases, and 1 with no value). Over amorphous materials of all sorts, they were 1% high and 2% for 50 bond lengths, and 1% high and 13% for 53 coordination numbers. No formation energy or thermal conductivity was compared.", "properties": {"density": {"bar": "met", "least_change_taken_as_resolved": "12%"}, "Young's modulus": {"bar": "missed, with an error in a change of 21% (23% among films), against a bar of 11% and 64% for predicting no change", "least_change_taken_as_resolved": "26%"}, "refractive index": {"bar": "missed, with an error in a change of 4.1% among films, against a bar of 3.5% and 19% for predicting no change", "least_change_taken_as_resolved": "7%"}, "dielectric constant κ": {"bar": "missed, with an error in a change of 37% (45% among films), against a bar of 15% and 90% for predicting no change", "least_change_taken_as_resolved": "57%"}, "Tauc gap": {"bar": "missed, with an error in a change of 23%, against a bar of 9% and 39% for predicting no change", "least_change_taken_as_resolved": "26%"}, "mean bond length": {"bar": "missed, with an error in a change of 2.7% among films, against a bar of 2% and 22% for predicting no change", "least_change_taken_as_resolved": "4%"}, "mean coordination number": {"bar": "missed, with an error in a change of 13% (15% among films), against a bar of 10% and 69% for predicting no change", "least_change_taken_as_resolved": "17%"}}}, "known_limit": "In the comparison with measurements, five of nine films with much La or Zr had a calculated κ of 1.6 to 1.8 times the measured one, though two of LaLuO₃ had a third too little. So a rise in κ that comes from adding either may not be real.", "atoms_in_the_cell": {"La": 12, "O": 64, "Y": 4, "Zr": 20}, "density_g_per_cm3": 5.801, "youngs_modulus_gpa": 127.278, "mean_coordination": 6.722, "mean_bond_length_angstrom": 2.294, "formation_energy_ev_per_atom": -3.759, "static_dielectric_constant": 24.786, "refractive_index": 2.116, "tauc_gap_ev": 5.3, "bulk_modulus_gpa": 107.155, "shear_modulus_gpa": 48.877, "electronic_dielectric_constant": 4.338, "hse06_gap_between_levels_at_gamma_ev": 5.145, "failures": [], "structure_from_the_learned_potential": {"cubic_cell_side_angstrom": 11.178, "positions_angstrom": {"La": [[0.576, 7.412, 4.187], [9.902, 7.007, 0.851], [4.713, 11.06, 9.337], [0.939, 2.956, 3.586], [2.996, 8.456, 7.316], [10.369, 2.475, 0.281], [0.664, 5.919, 9.019], [8.39, 10.171, 11.04], [4.245, 6.967, 3.533], [10.109, 0.006, 5.745], [2.912, 8.582, 0.357], [0.46, 10.603, 9.355]], "O": [[7.024, 4.154, 7.088], [7.868, 5.515, 0.644], [10.153, 0.799, 3.673], [1.57, 0.953, 4.708], [5.813, 3.742, 2.365], [0.599, 4.121, 1.424], [7.627, 6.797, 7.553], [6.467, 6.466, 2.634], [2.64, 9.914, 9.491], [4.134, 2.196, 10.942], [7.754, 0.695, 4.956], [2.762, 3.155, 5.359], [8.504, 9.336, 5.99], [1.601, 3.479, 7.788], [1.543, 1.548, 10.424], [7.663, 5.598, 4.765], [4.125, 10.806, 0.692], [9.269, 0.364, 1.461], [11.151, 8.96, 7.649], [2.501, 4.662, 10.379], [7.066, 9.671, 3.401], [9.37, 5.896, 2.951], [0.316, 5.131, 4.358], [9.807, 7.039, 5.581], [10.778, 2.996, 5.582], [2.809, 7.21, 9.368], [9.875, 4.865, 7.209], [0.682, 1.253, 1.695], [2.154, 7.184, 2.282], [6.733, 0.592, 10.363], [8.944, 1.966, 7.223], [0.465, 1.024, 7.461], [0.431, 9.822, 4.337], [5.296, 9.483, 7.569], [8.358, 2.944, 1.624], [6.537, 0.864, 2.012], [10.337, 3.826, 9.499], [1.941, 6.234, 6.827], [7.455, 3.174, 9.911], [4.087, 4.238, 8.35], [4.199, 6.24, 0.473], [2.808, 10.674, 6.391], [10.895, 9.707, 0.269], [6.488, 1.014, 7.463], [4.91, 8.446, 1.808], [9.73, 6.83, 9.298], [5.554, 8.686, 10.352], [2.009, 10.317, 2.185], [4.601, 5.13, 5.225], [9.554, 0.796, 9.736], [7.86, 8.23, 0.858], [4.835, 6.739, 7.657], [3.287, 1.99, 2.621], [6.099, 7.783, 5.247], [3.054, 4.756, 2.925], [10.061, 8.592, 2.7], [3.526, 1.52, 8.139], [0.89, 6.681, 0.047], [5.413, 2.33, 5.03], [6.285, 6.231, 9.828], [8.109, 9.169, 8.755], [4.546, 10.513, 4.084], [2.732, 8.343, 4.883], [8.339, 3.225, 4.237]], "Y": [[8.143, 7.788, 3.953], [8.25, 5.092, 9.005], [6.266, 2.466, 0.529], [6.4, 10.126, 5.6]], "Zr": [[2.622, 0.976, 1.058], [7.71, 4.765, 2.617], [5.48, 10.316, 2.372], [6.359, 8.119, 8.62], [8.292, 1.372, 3.04], [10.695, 2.99, 7.589], [4.219, 5.863, 9.596], [9.371, 8.055, 7.406], [2.108, 5.401, 1.169], [7.837, 1.527, 8.911], [6.29, 7.041, 0.655], [7.105, 2.411, 5.985], [9.706, 4.883, 5.172], [4.355, 3.344, 3.684], [2.442, 10.328, 4.341], [2.238, 1.438, 6.554], [2.842, 2.832, 9.515], [6.299, 5.943, 6.201], [10.975, 10.486, 2.291], [3.106, 4.694, 6.634]]}}, "structure_relaxed_by_dft": {"cubic_cell_side_angstrom": 11.172, "positions_angstrom": {"La": [[0.568, 7.401, 4.182], [9.89, 6.989, 0.87], [4.716, 11.059, 9.33], [0.932, 2.95, 3.583], [2.996, 8.454, 7.314], [10.368, 2.469, 0.288], [0.656, 5.9, 9.019], [8.425, 10.155, 11.02], [4.236, 6.972, 3.529], [10.122, 11.169, 5.743], [2.912, 8.576, 0.35], [0.473, 10.613, 9.335]], "O": [[7.012, 4.153, 7.087], [7.868, 5.506, 0.652], [10.157, 0.813, 3.668], [1.554, 0.939, 4.708], [5.817, 3.739, 2.368], [0.597, 4.113, 1.425], [7.617, 6.794, 7.543], [6.462, 6.459, 2.644], [2.639, 9.91, 9.473], [4.146, 2.186, 10.923], [7.762, 0.69, 4.961], [2.761, 3.143, 5.344], [8.488, 9.328, 5.977], [1.594, 3.476, 7.774], [1.539, 1.548, 10.423], [7.656, 5.596, 4.763], [4.133, 10.792, 0.685], [9.261, 0.354, 1.461], [11.112, 9.038, 7.599], [2.507, 4.661, 10.373], [7.077, 9.682, 3.394], [9.377, 5.902, 2.97], [0.323, 5.126, 4.366], [9.802, 7.033, 5.588], [10.753, 2.999, 5.583], [2.789, 7.208, 9.364], [9.857, 4.858, 7.221], [0.69, 1.259, 1.708], [2.134, 7.179, 2.283], [6.746, 0.574, 10.379], [8.937, 1.954, 7.226], [0.46, 1.025, 7.445], [0.433, 9.813, 4.312], [5.295, 9.481, 7.564], [8.373, 2.943, 1.643], [6.531, 0.878, 2.023], [10.359, 3.839, 9.505], [1.913, 6.236, 6.83], [7.458, 3.165, 9.907], [4.068, 4.247, 8.335], [4.193, 6.226, 0.475], [2.831, 10.671, 6.376], [10.927, 9.714, 0.266], [6.484, 0.995, 7.464], [4.92, 8.429, 1.803], [9.725, 6.841, 9.28], [5.497, 8.649, 10.333], [2.017, 10.318, 2.176], [4.589, 5.126, 5.222], [9.569, 0.794, 9.719], [7.839, 8.228, 0.847], [4.836, 6.746, 7.661], [3.292, 1.984, 2.621], [6.081, 7.78, 5.239], [3.052, 4.754, 2.919], [10.038, 8.596, 2.692], [3.528, 1.525, 8.129], [0.877, 6.665, 0.055], [5.408, 2.319, 5.036], [6.29, 6.212, 9.825], [8.095, 9.176, 8.747], [4.542, 10.487, 4.058], [2.722, 8.331, 4.883], [8.322, 3.227, 4.254]], "Y": [[8.139, 7.799, 3.951], [8.243, 5.094, 9.008], [6.278, 2.474, 0.538], [6.382, 10.131, 5.593]], "Zr": [[2.631, 0.973, 1.062], [7.706, 4.762, 2.634], [5.494, 10.307, 2.351], [6.349, 8.114, 8.614], [8.291, 1.361, 3.047], [10.68, 2.986, 7.591], [4.214, 5.874, 9.58], [9.362, 8.058, 7.395], [2.108, 5.396, 1.168], [7.83, 1.509, 8.913], [6.277, 7.023, 0.66], [7.105, 2.407, 5.991], [9.7, 4.879, 5.176], [4.354, 3.344, 3.688], [2.451, 10.32, 4.338], [2.243, 1.438, 6.543], [2.841, 2.831, 9.51], [6.29, 5.938, 6.19], [10.98, 10.483, 2.288], [3.075, 4.693, 6.62]]}}, "run_times": ["melt and quench on the learned potential PET-MAD-S 1.6 (with VASP's single points, to correct its pressure), 6 runs (98 to 103 atoms): 11,632 to 12,731 s each on 4 vCPUs (AMD EPYC).", "r²SCAN+rVV10 relaxation in VASP, 6 runs (98 to 103 atoms): 596 to 1,356 s each on 16 vCPUs (AMD EPYC).", "r²SCAN response to a field in VASP, 4 runs (98 to 103 atoms): 2,577 to 6,155 s each on 16 vCPUs (AMD EPYC).", "r²SCAN+rVV10 force constants in VASP, 4 runs (98 to 103 atoms): 956 to 1,408 s each on 16 vCPUs (AMD EPYC).", "r²SCAN+rVV10 elastic constants in VASP, 6 runs (98 to 103 atoms): 1,080 to 2,565 s each on 16 vCPUs (AMD EPYC).", "HSE06 levels in VASP, 4 runs (98 to 103 atoms): 334 to 826 s each on 16 vCPUs (AMD EPYC).", "r²SCAN optical spectrum in VASP, 4 runs (98 to 103 atoms): 807 to 1,560 s each on 16 vCPUs (AMD EPYC, Intel Xeon)."]}